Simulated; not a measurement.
{"formula": "Y2(CN2)3", "space_group": "R-3c", "property": "orbital make-up of the electronic states", "method": {"name": "r²SCAN, with Löwdin's projections of the states", "program": "our DFT code", "known_error": "In our tests on 61 crystals, our DFT code and VASP agreed within 0.05 eV on a centre and 1 point on a share nine times in ten, but another choice of orbitals often changes a share by 10 to 60% of itself, and typically moves a centre by 0.1 eV, or by 0.3 for an early metal's d and 0.7 for a metal's p."}, "notes": ["Our DFT code projects the states on free atoms' orbitals, made orthogonal by Löwdin's method, and our own script averages over energy, so counts and shares are approximate.", "A shell's centre is the mean energy of the middle 80% of its filled states, over all its element's atoms, and its marks are the means around their 10% and 90% points. Its count includes its share of the bonds, so a formally empty shell has one too.", "What a shell has below the lowest energy that is counted, as in the 2s bands of N, O and F, is left out, so its count can be short.", "Energies are from the valence-band top, and states are counted down to −12 eV. A shell may have gaps between its marks, so its centre is a mean and needn't be a level. Weight in a distant band can pull a mark far out, and the centre too.", "The shares of the highest filled and the lowest empty state are means over any states that are degenerate with them. Those within 0.3 eV can differ, since a flatter band nearby can outweigh that state.", "The rest of the states lies in shells that aren't named, such as most elements' outer s, or in no orbital, as between the atoms. Most metals' empty p shells aren't projected on, so their neighbours' counts and shares take in part of that weight.", "The d shell of Y is wide enough to take in part of the neighbours' states, so its weight in the filled states can be too high.", "The remaining notes are on the crystal's structure and ground state.", "The gap in r²SCAN is typically 20 to 30% too narrow, by our tests."], "structure": {"cell": {"a": 6.451, "c": 29.738}, "sites": [["Y", "12c", 0, 0, 0.1635], ["C", "18e", 0.2926, 0, 0.25], ["N", "36f", 0.0065, 0.4143, 0.9553]], "relaxed_in": "r²SCAN", "starting_structure": "a calculated one from the Materials Project"}, "values": {"filled_shells": {"Y 4d": {"electrons_per_atom": 1.2, "centre_eV": -3.4, "lower_mark_eV": -5.9, "upper_mark_eV": -0.5}, "C 2p": {"electrons_per_atom": 1.9, "centre_eV": -4.31, "lower_mark_eV": -5.1, "upper_mark_eV": -3.8}, "N 2p": {"electrons_per_atom": 3.9, "centre_eV": -2.83, "lower_mark_eV": -5.6, "upper_mark_eV": -0.2}}, "shares_within_0.3_eV_of_the_valence_band_top_percent": {"N 2p": 93, "Y 4d": 4, "the rest": 2}, "shares_within_0.3_eV_of_the_conduction_band_bottom_percent": {"Y 4d": 63, "C 2p": 23, "N 2p": 8, "the rest": 6}, "shares_of_the_highest_filled_state_percent": {"N 2p": 96, "Y 4d": 2, "the rest": 2}, "shares_of_the_lowest_empty_state_percent": {"Y 4d": 66, "C 2p": 21, "N 2p": 5, "the rest": 7}}, "ground_state": {"method": "r²SCAN", "program": "our DFT code", "energy_above_hull_meV_per_atom": 7, "magnetic_order": "none"}, "notes_on_the_results": {"notes": ["The remaining notes are on the crystal's structure and ground state.", "The crystal lies 7 meV per atom above another structure of this formula, one built by analogy with a form of Tm₂C₃N₆, in space group C2/m."]}, "run_times": {"this_property": ["Our DFT code, r²SCAN single point with density of states (22 atoms, 5×5×5 k-mesh, 10×10×10 k-mesh for the density of states): 24 s on 16 vCPUs (AMD EPYC)."]}}